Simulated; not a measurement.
{"formula": "CeIr2", "space_group": "Fd-3m", "property": "relaxed structure and ground state", "method": {"name": "rev-vdW-DF2", "program": "VASP 6.6.1", "in_general": "The crystal is relaxed with density functional theory in VASP, a plane-wave PAW code, using rev-vdW-DF2, a nonlocal van der Waals functional, with spin. DFT starts from a learned potential's guess (PET-MAD or PET-OMat) where that lies near the starting structure, and from the starting structure too where the guess goes far. A few collinear magnetic orders are tried wherever a moment survives, and the relaxation keeps the starting symmetry unless such an order lowers it. All this is at 0 K, for perfectly ordered crystals, without zero-point energy, spin–orbit coupling or a Hubbard U. VASP gives the energies, forces and stresses, and our own optimiser moves the atoms and the cell, with the stress corrected for the finite cutoff."}, "notes": ["Ce's 4f electrons are in the valence. Functionals often place such levels poorly, and we haven't tested rev-vdW-DF2 on them."], "values": {"volume_Å3_per_atom": 18.18, "density_g_per_cm3": 15.97, "formation_energy_eV_per_atom": -0.767, "band_gap_eV": 0.0, "magnetic_order": "none"}, "structure": {"origin_choice": 2, "cell": {"a": 7.585}, "sites": [["Ce", "8a", 0.125, 0.125, 0.125], ["Ir", "16d", 0.5, 0.5, 0.5]], "relaxed_in": "rev-vdW-DF2", "starting_structure": "a calculated one from the Materials Project", "before_relaxation": {"space_group": "Fd-3m", "origin_choice": 2, "cell": {"a": 7.595}, "sites": [["Ce", "8a", 0.125, 0.125, 0.125], ["Ir", "16d", 0.5, 0.5, 0.5]]}}, "notes_on_the_results": {"notes": ["Relaxed CeIr₂: space group Fd-3m, 6 atoms in the primitive cell, 18.18 Å³ per atom, 15.97 g/cm³", "Neighbours: Ce has 12 Ir at 3.14 Å and 4 Ce at 3.28 Å. Ir has 6 Ir at 2.68 Å and 6 Ce at 3.14 Å [icosahedron].", "Formation energy: −0.767 eV per atom, from fcc Ce (space group Fm-3m) and fcc Ir (space group Fm-3m).", "Magnetism: no moments. No lower state came from starting with parallel or opposed spins. The first, coarse run had moments, which died in the relaxation.", "Band gap (rev-vdW-DF2): none, so it is a metal. The density of states at the Fermi level, averaged over about 0.1 eV, is 1.81 per eV per atom."]}, "run_times": {"this_calculation": ["VASP, rev-vdW-DF2 single point, 8 runs: from 73 s (6 atoms, 432 k-points) to 8.4 min (12 atoms, 108 k-points, spin-polarised, light settings) on 16 vCPUs, summing to 36 min.", "The learned potential PET-OMat, finite-difference Hessian to precondition DFT's relaxation, 2 runs (6 atoms): 12 to 14 s each on 4 vCPUs (AMD EPYC).", "VASP, rev-vdW-DF2 relaxation, 2 runs (6 atoms, 6×6×6 k-mesh, spin-polarised): 5.4 min (3 steps) and 6.3 min (5 steps) on 16 vCPUs (AMD EPYC).", "VASP, rev-vdW-DF2 single point with band energies (6 atoms, 432 k-points, bands at 45 k-points): 78 s on 16 vCPUs (Intel Xeon).", "Together these used 13 vCPU-hours."]}}